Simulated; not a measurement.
{"formula": "La2TiRh3As4", "space_group": "P-4m2", "property": "electric field gradients and quadrupole couplings", "method": {"name": "r²SCAN", "program": "dft", "known_error": "In our tests on 74 crystals, 83 quadrupole couplings of various elements lay typically 10% from the measured ones, and within 25% four times in five, though small ones can be far off."}, "notes": ["The gradients are for atoms at rest. Vzz is the tensor's principal value of largest size. A coupling is the size of eQVzz/h, for the isotope's tabulated quadrupole moment Q (Stone, IAEA, INDC(NDS)-0833, 2021). A site's number counts its element's sites in the structure's order."], "caution": "Some of these results are doubtful; see the notes after them.", "structure": {"cell": {"a": 4.328, "c": 10.211}, "sites": [["La", "2g", 0, 0.5, 0.2663], ["Ti", "1a", 0, 0, 0], ["Rh", "1b", 0.5, 0.5, 0], ["Rh", "2g", 0, 0.5, 0.6123], ["As", "1c", 0.5, 0.5, 0.5], ["As", "1d", 0, 0, 0.5], ["As", "2g", 0, 0.5, 0.8612]], "relaxed_in": "r²SCAN", "starting_structure": "a calculated one from the Alexandria database"}, "values": {"sites": {"La": {"Vzz_1e21_V_per_m2": 0.84, "asymmetry": 0.33, "isotope": "139La", "quadrupole_coupling_size_MHz": 4.2, "highest_NQR_line_MHz": 0.889}, "Ti": {"Vzz_1e21_V_per_m2": 1.23, "asymmetry": 0.0, "isotope": "49Ti", "quadrupole_coupling_size_MHz": 7.35, "highest_NQR_line_MHz": 1.57}, "Rh1": {"Vzz_1e21_V_per_m2": 2.18, "asymmetry": 0.0}, "Rh2": {"Vzz_1e21_V_per_m2": -3.69, "asymmetry": 0.56}, "As1": {"Vzz_1e21_V_per_m2": -9.12, "asymmetry": 0.0, "Vzz_axis": "along c", "isotope": "75As", "quadrupole_coupling_size_MHz": 68.6, "highest_NQR_line_MHz": 34.3}, "As2": {"Vzz_1e21_V_per_m2": -9.76, "asymmetry": 0.0, "Vzz_axis": "along c", "isotope": "75As", "quadrupole_coupling_size_MHz": 73.4, "highest_NQR_line_MHz": 36.7}, "As3": {"Vzz_1e21_V_per_m2": -6.88, "asymmetry": 0.57, "Vzz_axis": "at right angles to c", "isotope": "75As", "quadrupole_coupling_size_MHz": 51.7, "highest_NQR_line_MHz": 27.2}}}, "ground_state": {"method": "r²SCAN", "program": "dft", "energy_above_hull_meV_per_atom": 104, "magnetic_order": "none"}, "notes_on_the_results": {"notes": ["By Löwdin's projections, As1's p orbital along the axis of Vzz holds 1.27 electrons, and the two across it 1.11 each on average; As2's p orbital along the axis of Vzz holds 1.27 electrons, and the two across it 1.10 each on average; As3's p orbital along the axis of Vzz holds 1.31 electrons, and the two across it 1.25 each on average. These counts move charge from anions to cations, so they compare only between sites with like neighbours, and to about 0.03 electron. In our tests an imbalance of under 0.2 electron followed the gradient poorly.", "At La, Ti, Rh1 and Rh2, a coarser mesh of k-points may change the gradient by up to a quarter, or by 0.04 × 10²¹ V/m² where it is small."]}, "run_times": {"this_property": ["r²SCAN single point with electric field gradients (10 atoms, 2,048 k-points): 39 s on 16 vCPUs (AMD EPYC).", "r²SCAN single point with electric field gradients (10 atoms, 968 k-points): 52 s on 4 vCPUs (AMD EPYC).", "r²SCAN single point (10 atoms, 486 k-points): 45 s on 4 vCPUs (AMD EPYC).", "Together these used 17 vCPU-minutes."]}}